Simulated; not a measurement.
{"formula": "Pt8Zn2Ge", "space_group": "C2/m", "property": "band gap", "method": {"name": "HSE06, without phonons or spin–orbit coupling", "program": "dft", "known_error": "In our tests HSE06 closed several narrow gaps, of up to 0.3 eV, and an optical one of 0.75 eV. A zero can also be false where the real crystal has a lower symmetry."}, "structure": {"cell": {"a": 14.011, "b": 4.104, "c": 5.885, "beta": 102.15}, "sites": [["Pt", "4i", 0.0917, 0, 0.4451], ["Pt", "4i", 0.1685, 0, 0.9223], ["Pt", "4i", 0.341, 0, 0.7774], ["Pt", "4i", 0.4612, 0, 0.2577], ["Zn", "4i", 0.2805, 0, 0.3407], ["Ge", "2a", 0, 0, 0]], "relaxed_in": "r²SCAN", "starting_structure": "a calculated one from the Alexandria database"}, "values": {"band_gap_eV": 0.0, "band_gap_with_spin_orbit_eV": null}, "ground_state": {"method": "r²SCAN", "program": "dft", "energy_above_hull_meV_per_atom": 93, "band_gap_eV": 0.0, "band_gap_with_spin_orbit_eV": 0.0, "magnetic_order": "none"}, "notes_on_the_results": {"notes": ["HSE06 with spin–orbit coupling wasn't run, since so plain a metal would have no gap with it either."]}, "run_times": {"this_property": ["HSE06 single point with band energies (11 atoms, 100 k-points, bands at 15 k-points): 47 s on 16 vCPUs (Intel Xeon)."]}}